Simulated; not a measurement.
{"subject": "A step of wet etching: the Si–H bond of Si(OH)₃–H, attacked in water by NH₂O⁻, with 3 further water molecules", "context": "The molecule can be a dissolved product of etching. The etchant is met in alkalis with hydroxylamine. Clusters and etchants are crossed systematically, so this needn't be a workable etch, and one step's rate isn't a film's etch rate.", "cluster_smiles": "O[Si:1](O)(O)[H:2]", "etchant_smiles": "[O-:3]N", "numbered_atoms": "1 is the centre, 2 leaves it, and 3 or an atom like it attacks. Protons on N, O, S and halogens are free to move, so the names are of the starting forms.", "total_charge": -1, "method": {"search": "A learned potential (OrbMol-v2), with a correction for the solvent that we fitted to DFT, searched at random for the complexes, intermediates and saddles, with protons passing directly or by way of the other molecules. It kept only paths on which the named etchant breaks the named bond, though a water may bind the centre too, and which leave the cluster's other bonds whole. So an attack by another of the molecules, on another bond or on a capping group may be faster. Most of that search ran on a quicker network that we taught to copy the potential, which then refined the lowest. All structures are closed shells, so no path by way of radicals, or of the solid's own electrons and holes, was searched.", "structures_and_vibrations": "B3LYP-D4 in PySCF, in a C-PCM continuum of water with SMD's radii (but at least 2 Å for metals), then converged the lowest candidates, followed each saddle downhill to both its ends by relaxations in short steps, and gave the vibrations, by differences of its forces. Its basis is def2-SVP on H to F, and def2-TZVP on heavier atoms without the main groups' f functions, with diffuse functions on N, chalcogens and halogens. Every structure, vibration and energy here is from DFT or beyond. ", "energies": "Final energies are single points by PySCF, in the def2-TZVPD basis with density fitting, in SMD's continuum of water at 25 °C, with SMD18's radii for Br and I and at least 2 Å for each metal. Elements past Kr have def2's scalar-relativistic core potentials, and there is no other relativity, no spin–orbit coupling and no counterpoise correction. The second continuum is C-PCM, with 1.2 times the van der Waals radii (1.32 Å for H, and at least 2.4 Å for metals) and no surface tensions. The values in a vacuum are on the same structures. There most ions with two or more negative charges don't bind their last electrons, which only the basis holds in. CCSD(T) is a composite estimate of its basis limit in a vacuum, with ωB97M-V's solvation energy added: Hartree–Fock in quadruple zeta, MP2's correlation extrapolated from triple and quadruple zeta (both by PySCF), and Psi4's DLPNO-CCSD(T) less its local MP2 in triple zeta, with its normal cut-offs, but for a tight one on pairs and looser ones on triples. The bases are jun-cc-pV(n+d)Z for H, B to F and Al to Cl, cc-pwCVnZ for the d block, and aug-cc-pwCVnZ less its highest diffuse shell for the heavier p block, with core potentials from Cu on. The d block's outer cores and the heavier p block's d shells are correlated, and other cores are frozen. On 14 small reactions of ours, the local approximation was 0.014 eV (0.6% of their mean size) from canonical CCSD(T) on average, and at most 0.04 eV (3%), and bound every complex a little too weakly.", "charges_and_bond_orders": "Charges, Wiberg's bond orders (both in intrinsic atomic orbitals) and frontier levels are ωB97M-V's in SMD. Atoms are numbered by their lines in that point's own structure, and angles are in degrees.", "free_energies": "A free energy adds to each method's energy the zero-point and thermal terms of a rigid rotor and harmonic oscillator, with Grimme's free-rotor entropy for soft modes, at 1 mol/L. Each state is the lowest arrangement that was found for it, with no symmetry number or entropy of conformers, so values are for one bond. Changes of conformer and of hydrogen bonds, the moves of protons away from an intermediate's centre or within the reactants' and products' complexes, and a metal's uptake of water are all taken to be fast.", "barriers_and_rates": "The barrier is the largest rise in free energy along the path, from the separate reactants, their complex, or any intermediate that is reached before that rise's top. B3LYP-D4, with estimated thermal terms, judges which minima off the path are so reached. But where such a minimum seemed deep enough to raise the barrier, and its way in lay within about 30 kJ/mol of that top, ωB97M-V at 25 °C settles it for all methods. Every method's barrier is along the path that is lowest by ωB97M-V, which needn't be its own lowest. Rates are Eyring's, with no tunnelling or recrossing. The continuum is that of pure water at 25 °C at every temperature, which is a rough stand-in for a hot or concentrated bath, and its own entropy is counted in the energy. Bringing molecules together costs a gas's entropy here, so a barrier from the separate reactants probably grows too fast with temperature, by roughly 15 kJ/mol in 100 K, and these rates give no reliable activation energy."}, "known_errors": "These calculations missed their check against measurements, in every method. On 31 measured rates of molecules in water, ωB97M-V's barriers are 13 kJ/mol (17%) off on average, which is over a hundredfold in rate. It orders 49 of 53 clearly different pairs of molecules' rates rightly, but its differences are about as far off as the measured ones are large. Against 19 etch rates of Si, Ge and their compounds, each taken as one site's barrier, it's 27 kJ/mol (30%) off, and orders only 16 of 21 clear pairs rightly, so it doesn't predict selectivities. Its 22 activation energies are 30 kJ/mol (51%) too low on average. No molecule tested an oxidation, fluoride's attack on Si, or any bond of Si or Ge but Si–O, and nothing tested HfO₂, ZrO₂, a low-k film or any III–V compound but AlN. For Si–Si and Si–H bonds, ωB97M-V's barriers are 4 kJ/mol (5%) off on average against five etch rates of silicon, in baths with no oxidant. In our own tests, three new searches in place of the one, with an earlier and less thorough way of following them up, moved 102 barriers by 4 kJ/mol (6%) on average, 13 of them by over 10, and by at most 26. Converging and vibrating the structures again in a triple-zeta basis on every atom moved 21 smaller cases' barriers by 1.2 kJ/mol (1.4%) on average, and by at most 4. The forces leave out the grid's response. Adding it, on a finer grid, moved 34 structures' free energies by 0.3 kJ/mol on average (0.4% of a typical barrier), and by at most 3.", "separate_reactants": {"about": "The zero of every level is the cluster alone at 1 mol/L, and the etchant together with its waters at 1 mol/L, each in the continuum. The etchant's waters are arranged as in a further search, for forms with fewer hydrogen bonds, whose softer vibrations lower the free energy. ", "cluster": {"centre": "Si2", "centre's_charge": 1.71, "centre's_neighbours": [{"atoms": "Si2–H6", "group": "H, which leaves", "length_ang": 1.467, "bond_order": 0.85, "charge": -0.22}, {"atoms": "Si2–O1", "group": "OH", "length_ang": 1.639, "bond_order": 0.76, "charge": -0.92, "hydrogen_bonds_accepted": 0, "angle_from_the_leaving_atom": 106}, {"atoms": "Si2–O3", "group": "OH", "length_ang": 1.643, "bond_order": 0.76, "charge": -0.92, "hydrogen_bonds_accepted": 0, "angle_from_the_leaving_atom": 105}, {"atoms": "Si2–O4", "group": "OH", "length_ang": 1.646, "bond_order": 0.74, "charge": -0.92, "hydrogen_bonds_accepted": 0, "angle_from_the_leaving_atom": 114}], "highest_filled_eV": -11.606, "lowest_empty_eV": 0.813}, "etchant_with_its_waters": {"molecules": "H₂NO⁻ + 3 H₂O", "highest_filled_eV": -8.154, "imaginary_modes_counted_as_real_per_cm": ["20i"]}}, "mechanism": "associative: the centre takes a new group, and the bond breaks afterwards", "lowest_path_found": [{"point": "the reactants' complex", "molecules": "SiH₃O₃⁻ + H₃NO + 3 H₂O", "free_energy_at_25_C_kJ_per_mol": {"ωB97M-V": -20.4, "PBE0-D3(BJ)": -25.9, "r²SCAN-D4": -26.2, "LC-ωPBE-D3(BJ)": -18.7, "CCSD(T)": -20.0, "ωB97M-V in C-PCM": -27.9}, "energy_without_thermal_terms_by_ωB97M-V_kJ_per_mol": -93.5, "centre": "Si2", "centre's_charge": 1.63, "centre's_neighbours": [{"atoms": "Si2–H5", "group": "H, which leaves", "length_ang": 1.485, "bond_order": 0.81, "charge": -0.26}, {"atoms": "Si2–O1", "group": "O", "length_ang": 1.605, "bond_order": 0.89, "charge": -1.04, "hydrogen_bonds_accepted": 3, "angle_from_the_leaving_atom": 113}, {"atoms": "Si2–O3", "group": "OH", "length_ang": 1.66, "bond_order": 0.72, "charge": -0.97, "hydrogen_bonds_accepted": 0, "angle_from_the_leaving_atom": 108}, {"atoms": "Si2–O4", "group": "OH", "length_ang": 1.657, "bond_order": 0.74, "charge": -0.95, "hydrogen_bonds_accepted": 0, "angle_from_the_leaving_atom": 103}], "imaginary_modes_counted_as_real_per_cm": ["20i"]}, {"point": "saddle 1", "what": "Between the two ends of its descents, Si2–O6 forms.", "unstable_mode_per_cm": "118i", "that_mode_mostly_changes": ["Si2–O6"], "free_energy_at_25_C_kJ_per_mol": {"ωB97M-V": 18.7, "PBE0-D3(BJ)": 17.8, "r²SCAN-D4": 14.1, "LC-ωPBE-D3(BJ)": 23.0, "CCSD(T)": 21.1, "ωB97M-V in C-PCM": 17.9}, "energy_without_thermal_terms_by_ωB97M-V_kJ_per_mol": -56.3, "centre": "Si2", "centre's_charge": 1.65, "centre's_neighbours": [{"atoms": "Si2–H5", "group": "H, which leaves", "length_ang": 1.47, "bond_order": 0.81, "charge": -0.25}, {"atoms": "Si2–O1", "group": "OH", "length_ang": 1.683, "bond_order": 0.68, "charge": -0.94, "hydrogen_bonds_accepted": 0, "angle_from_the_leaving_atom": 99}, {"atoms": "Si2–O3", "group": "OH", "length_ang": 1.647, "bond_order": 0.76, "charge": -0.96, "hydrogen_bonds_accepted": 0, "angle_from_the_leaving_atom": 118}, {"atoms": "Si2–O4", "group": "OH", "length_ang": 1.668, "bond_order": 0.7, "charge": -0.93, "hydrogen_bonds_accepted": 0, "angle_from_the_leaving_atom": 116}, {"atoms": "Si2–O6", "group": "O(N)", "length_ang": 2.407, "bond_order": 0.19, "charge": -0.63, "hydrogen_bonds_accepted": 2, "angle_from_the_leaving_atom": 78}]}, {"point": "intermediate 1", "what": "an adduct", "molecules": "SiH₆NO₄⁻ + 3 H₂O", "free_energy_at_25_C_kJ_per_mol": {"ωB97M-V": 4.8, "PBE0-D3(BJ)": 9.2, "r²SCAN-D4": 6.5, "LC-ωPBE-D3(BJ)": 11.4, "CCSD(T)": 5.6, "ωB97M-V in C-PCM": 2.7}, "energy_without_thermal_terms_by_ωB97M-V_kJ_per_mol": -75.0, "centre": "Si2", "centre's_charge": 1.62, "centre's_neighbours": [{"atoms": "Si2–H5", "group": "H, which leaves", "length_ang": 1.492, "bond_order": 0.78, "charge": -0.28}, {"atoms": "Si2–O1", "group": "OH", "length_ang": 1.754, "bond_order": 0.59, "charge": -0.97, "hydrogen_bonds_accepted": 0, "angle_from_the_leaving_atom": 89}, {"atoms": "Si2–O3", "group": "OH", "length_ang": 1.69, "bond_order": 0.69, "charge": -0.95, "hydrogen_bonds_accepted": 0, "angle_from_the_leaving_atom": 129}, {"atoms": "Si2–O4", "group": "OH", "length_ang": 1.707, "bond_order": 0.64, "charge": -0.9, "hydrogen_bonds_accepted": 1, "angle_from_the_leaving_atom": 117}, {"atoms": "Si2–O6", "group": "O(N)", "length_ang": 1.837, "bond_order": 0.49, "charge": -0.64, "hydrogen_bonds_accepted": 1, "angle_from_the_leaving_atom": 83}]}, {"point": "saddle 2", "what": "Between the two ends of its descents, Si2–H5 breaks.", "unstable_mode_per_cm": "386i", "that_mode_mostly_changes": ["Si2–H5"], "free_energy_at_25_C_kJ_per_mol": {"ωB97M-V": 44.6, "PBE0-D3(BJ)": 44.0, "r²SCAN-D4": 38.1, "LC-ωPBE-D3(BJ)": 51.7, "CCSD(T)": 55.2, "ωB97M-V in C-PCM": 40.5}, "energy_without_thermal_terms_by_ωB97M-V_kJ_per_mol": -17.2, "centre": "Si2", "centre's_charge": 1.82, "centre's_neighbours": [{"atoms": "Si2–H5", "group": "H, which leaves", "length_ang": 2.258, "bond_order": 0.22, "charge": -0.47}, {"atoms": "Si2–O1", "group": "OH", "length_ang": 1.645, "bond_order": 0.74, "charge": -0.93, "hydrogen_bonds_accepted": 0, "angle_from_the_leaving_atom": 84}, {"atoms": "Si2–O3", "group": "OH", "length_ang": 1.659, "bond_order": 0.71, "charge": -0.93, "hydrogen_bonds_accepted": 0, "angle_from_the_leaving_atom": 77}, {"atoms": "Si2–O4", "group": "OH", "length_ang": 1.643, "bond_order": 0.75, "charge": -0.93, "hydrogen_bonds_accepted": 0, "angle_from_the_leaving_atom": 84}, {"atoms": "Si2–O6", "group": "O(N)", "length_ang": 1.696, "bond_order": 0.62, "charge": -0.68, "hydrogen_bonds_accepted": 0, "angle_from_the_leaving_atom": 175}]}, {"point": "intermediate 2", "what": "an intermediate with the bond broken and a new group on the centre", "molecules": "SiH₅NO₄ + H⁻ + 3 H₂O", "free_energy_at_25_C_kJ_per_mol": {"ωB97M-V": 18.9, "PBE0-D3(BJ)": 14.3, "r²SCAN-D4": 6.4, "LC-ωPBE-D3(BJ)": 26.9, "CCSD(T)": 28.9, "ωB97M-V in C-PCM": 7.4}, "energy_without_thermal_terms_by_ωB97M-V_kJ_per_mol": -45.1, "centre": "Si2", "centre's_charge": 1.93, "centre's_neighbours": [{"atoms": "Si2–H5", "group": "H, which leaves", "length_ang": 4.169, "bond_order": 0, "charge": -0.53}, {"atoms": "Si2–O1", "group": "OH", "length_ang": 1.633, "bond_order": 0.76, "charge": -0.96, "hydrogen_bonds_accepted": 0, "angle_from_the_leaving_atom": 74}, {"atoms": "Si2–O3", "group": "OH", "length_ang": 1.633, "bond_order": 0.77, "charge": -0.95, "hydrogen_bonds_accepted": 0, "angle_from_the_leaving_atom": 72}, {"atoms": "Si2–O4", "group": "OH", "length_ang": 1.631, "bond_order": 0.76, "charge": -0.95, "hydrogen_bonds_accepted": 0, "angle_from_the_leaving_atom": 74}, {"atoms": "Si2–O6", "group": "O(N)", "length_ang": 1.658, "bond_order": 0.68, "charge": -0.68, "hydrogen_bonds_accepted": 0, "angle_from_the_leaving_atom": 177}]}, {"point": "saddle 3", "what": "Between the two ends of its descents, H11 moves from O1 to H5.", "unstable_mode_per_cm": "781i", "that_mode_mostly_changes": ["H5–H11", "O1–H11"], "free_energy_at_25_C_kJ_per_mol": {"ωB97M-V": 18.6, "PBE0-D3(BJ)": 11.4, "r²SCAN-D4": 0.9, "LC-ωPBE-D3(BJ)": 25.8, "CCSD(T)": 28.9, "ωB97M-V in C-PCM": 11.2}, "energy_without_thermal_terms_by_ωB97M-V_kJ_per_mol": -44.6, "note": "By ωB97M-V, with the thermal terms, it lies under a neighbouring minimum, and so is no barrier from that side.", "centre": "Si2", "centre's_charge": 1.91, "centre's_neighbours": [{"atoms": "Si2–H5", "group": "H, which leaves", "length_ang": 3.516, "bond_order": 0, "charge": -0.46}, {"atoms": "Si2–O1", "group": "OH", "length_ang": 1.601, "bond_order": 0.87, "charge": -1.0, "hydrogen_bonds_accepted": 0, "angle_from_the_leaving_atom": 29}, {"atoms": "Si2–O3", "group": "OH", "length_ang": 1.632, "bond_order": 0.76, "charge": -0.96, "hydrogen_bonds_accepted": 0, "angle_from_the_leaving_atom": 93}, {"atoms": "Si2–O4", "group": "OH", "length_ang": 1.645, "bond_order": 0.72, "charge": -0.92, "hydrogen_bonds_accepted": 0, "angle_from_the_leaving_atom": 135}, {"atoms": "Si2–O6", "group": "O(N)", "length_ang": 1.681, "bond_order": 0.63, "charge": -0.68, "hydrogen_bonds_accepted": 0, "angle_from_the_leaving_atom": 107}], "other_changing_bonds": [{"atoms": "O1–H11", "length_ang": 1.129, "bond_order": 0.49}, {"atoms": "H5–H11", "length_ang": 1.131, "bond_order": 0.38}]}, {"point": "the products' complex", "molecules": "SiH₄NO₄⁻ + H₂ + 3 H₂O", "free_energy_at_25_C_kJ_per_mol": {"ωB97M-V": -89.9, "PBE0-D3(BJ)": -80.7, "r²SCAN-D4": -95.1, "LC-ωPBE-D3(BJ)": -81.0, "CCSD(T)": -88.6, "ωB97M-V in C-PCM": -95.2}, "energy_without_thermal_terms_by_ωB97M-V_kJ_per_mol": -136.8, "centre": "Si2", "centre's_charge": 1.87, "centre's_neighbours": [{"atoms": "Si2–H5", "group": "H₂, which leaves", "length_ang": 3.734, "bond_order": 0, "charge": -0.0}, {"atoms": "Si2–O1", "group": "O", "length_ang": 1.582, "bond_order": 0.98, "charge": -1.1, "hydrogen_bonds_accepted": 2}, {"atoms": "Si2–O3", "group": "OH", "length_ang": 1.653, "bond_order": 0.72, "charge": -0.94, "hydrogen_bonds_accepted": 0}, {"atoms": "Si2–O4", "group": "OH", "length_ang": 1.652, "bond_order": 0.71, "charge": -0.92, "hydrogen_bonds_accepted": 0}, {"atoms": "Si2–O6", "group": "O(N)", "length_ang": 1.692, "bond_order": 0.62, "charge": -0.68, "hydrogen_bonds_accepted": 0}], "imaginary_modes_counted_as_real_per_cm": ["64i", "26i"]}], "barrier": {"at_25_C_kJ_per_mol": {"ωB97M-V": 65.0, "PBE0-D3(BJ)": 69.9, "r²SCAN-D4": 64.3, "LC-ωPBE-D3(BJ)": 70.4, "CCSD(T)": 75.2, "ωB97M-V in C-PCM": 68.4}, "range_over_the_methods_kJ_per_mol": 10.9, "that_range_as_percent_of_ωB97M-V's_barrier": 17, "by_ωB97M-V_it_runs": "from the reactants' complex to saddle 2", "its_parts_by_ωB97M-V_kJ_per_mol": {"energy_in_a_vacuum": 77.3, "the_continuum": -1.0, "zero_point_energy": -12.1, "thermal_enthalpy": -1.0, "minus_T_times_entropy": 1.9}, "the_same_rise_by_the_structures'_B3LYP-D4_kJ_per_mol": 93.6}, "rates": [{"celsius": 25, "barrier_by_ωB97M-V_kJ_per_mol": 65.0, "log10_of_the_rate_per_second_with_1_mol_per_L_of_etchant": {"ωB97M-V": 1.4, "PBE0-D3(BJ)": 0.6, "r²SCAN-D4": 1.5, "LC-ωPBE-D3(BJ)": 0.5, "CCSD(T)": -0.4, "ωB97M-V in C-PCM": 0.8}, "log10_of_the_dilute_rate_constant_from_the_separate_reactants_by_ωB97M-V_L_per_mol_s": 5.0}, {"celsius": 80, "barrier_by_ωB97M-V_kJ_per_mol": 65.0, "log10_of_the_rate_per_second_with_1_mol_per_L_of_etchant": {"ωB97M-V": 3.3, "PBE0-D3(BJ)": 2.5, "r²SCAN-D4": 3.4, "LC-ωPBE-D3(BJ)": 2.5, "CCSD(T)": 1.8, "ωB97M-V in C-PCM": 2.8}}], "another_path": {"mechanism": "associative: the centre takes a new group, and the bond breaks afterwards", "points": ["the reactants' complex", "saddle 1", "intermediate 1", {"point": "saddle 4", "what": "Between the two ends of its descents, Si2–H5 breaks and H11 moves from O1 to H5.", "unstable_mode_per_cm": "345i", "that_mode_mostly_changes": ["Si2–H5"], "free_energy_at_25_C_kJ_per_mol": {"ωB97M-V": 45.1, "PBE0-D3(BJ)": 48.1, "r²SCAN-D4": 41.7, "LC-ωPBE-D3(BJ)": 54.8, "CCSD(T)": 56.4, "ωB97M-V in C-PCM": 37.2}, "energy_without_thermal_terms_by_ωB97M-V_kJ_per_mol": -20.7, "centre": "Si2", "centre's_charge": 1.84, "centre's_neighbours": [{"atoms": "Si2–H5", "group": "H, which leaves", "length_ang": 2.34, "bond_order": 0.2, "charge": -0.55}, {"atoms": "Si2–O1", "group": "OH", "length_ang": 1.653, "bond_order": 0.72, "charge": -0.93, "hydrogen_bonds_accepted": 0, "angle_from_the_leaving_atom": 78}, {"atoms": "Si2–O3", "group": "OH", "length_ang": 1.641, "bond_order": 0.75, "charge": -0.93, "hydrogen_bonds_accepted": 0, "angle_from_the_leaving_atom": 85}, {"atoms": "Si2–O4", "group": "OH", "length_ang": 1.65, "bond_order": 0.73, "charge": -0.92, "hydrogen_bonds_accepted": 0, "angle_from_the_leaving_atom": 78}, {"atoms": "Si2–O6", "group": "O(N)", "length_ang": 1.685, "bond_order": 0.63, "charge": -0.67, "hydrogen_bonds_accepted": 0, "angle_from_the_leaving_atom": 172}]}, "the products' complex"], "barrier_at_25_C_kJ_per_mol": {"ωB97M-V": 65.5, "PBE0-D3(BJ)": 74.0, "r²SCAN-D4": 68.0, "LC-ωPBE-D3(BJ)": 73.5, "CCSD(T)": 76.4, "ωB97M-V in C-PCM": 65.2}}, "net_reaction": {"about": "That bond's reaction with the neutral reagent, between separate molecules in the continuum with no explicit water, each at 1 mol/L but for water, which is pure. Against eight measured equilibria, ωB97M-V's net reactions are 28 kJ/mol (109%) too favourable for the four in which HF replaces a borate's OH, and 6 (47%) off on average for the rest.", "smiles": "NO + O[SiH](O)O >> NO[Si](O)(O)O + [H][H]", "free_energy_at_25_C_kJ_per_mol": {"ωB97M-V": -74.4, "PBE0-D3(BJ)": -66.3, "r²SCAN-D4": -81.6, "LC-ωPBE-D3(BJ)": -68.9, "CCSD(T)": -74.8, "ωB97M-V in C-PCM": -78.8}, "energy_without_thermal_terms_by_ωB97M-V_kJ_per_mol": -73.5}, "other_saddles_or_held_points": {"about": "These are the structures' own B3LYP-D4 energies, with no thermal terms, above the reactants' complex. None is on the paths above.", "list": [{"between": ["the reactants' complex", "the products' complex"], "is_a_saddle": true, "energy_kJ_per_mol": 117.7, "changing_bonds_ang": ["Si–H 1.94", "H–H 1.11", "N–H 1.20"]}]}, "starts_in_the_search": 8227, "series": ["Si–H, with OH or SiH₃ on the centre, in which what changes is the number of SiH₃ groups on the centre", "Si–H, with OH or GeH₃ on the centre, in which what changes is the number of GeH₃ groups on the centre", "Si–H, with H or OH on the centre, in which what changes is the number of OH groups on the centre", "Si–H, with OH or F on the centre, in which what changes is the number of F groups on the centre", "Si(OH)₃–H with each etchant"], "structures_ang": {"the separate cluster": ["O 0.189 -1.413 -0.868", "Si 0.120 0.157 -0.403", "O 1.232 0.567 0.734", "O -1.411 0.406 0.147", "H -0.138 -2.109 -0.278", "H 0.459 0.957 -1.584", "H 1.162 0.207 1.633", "H -1.613 1.229 0.619"], "the reactants' complex": ["O 0.269 0.656 -0.382", "Si 1.527 0.028 0.392", "O 1.728 -1.564 -0.036", "O 1.421 0.111 2.044", "H 2.796 0.744 0.106", "O -0.705 -0.832 -2.305", "N 0.012 -2.055 -2.134", "O -2.048 0.798 0.853", "O -1.075 -0.520 3.027", "O 0.370 3.073 -1.468", "H -0.345 -0.230 -1.579", "H 1.150 -1.846 -0.807", "H 0.563 -0.171 2.448", "H -1.298 -1.458 2.930", "H -1.162 0.784 0.370", "H 0.352 2.169 -1.034", "H -2.215 1.731 1.052", "H 0.444 -2.264 -3.039", "H -0.693 -2.784 -1.983", "H 0.447 3.698 -0.732", "H -1.539 -0.065 2.276"], "saddle 1": ["O 1.043 3.761 0.375", "Si 0.767 2.103 0.293", "O 2.286 1.501 0.084", "O 0.077 1.828 1.786", "H -0.154 2.087 -0.853", "O 0.245 -0.240 0.111", "N 1.468 -0.974 0.173", "O -0.759 -0.622 -2.266", "O -2.474 -2.534 -1.139", "O -1.600 -1.592 1.363", "H 1.672 4.061 1.048", "H 2.277 0.490 0.095", "H -0.127 0.883 1.882", "H 1.466 -1.658 -0.591", "H -0.892 -1.031 0.899", "H -0.035 -0.946 -2.821", "H -0.339 -0.437 -1.360", "H -2.267 -2.281 -0.211", "H -1.903 -1.924 -1.658", "H -2.215 -0.951 1.750", "H 1.464 -1.524 1.040"], "intermediate 1": ["O 0.736 -2.024 -2.919", "Si 0.042 -0.855 -1.810", "O -1.485 -1.576 -1.886", "O 0.961 -1.337 -0.454", "H 0.610 0.235 -2.654", "O -0.650 0.545 -0.843", "N -1.725 0.245 0.057", "O 1.014 2.262 0.247", "O 0.443 -1.186 2.255", "O 0.743 1.554 2.853", "H 0.419 -2.930 -2.791", "H -2.267 1.110 0.131", "H 1.532 -2.096 -0.642", "H -1.309 0.088 0.982", "H -2.050 -1.151 -1.202", "H 0.382 1.626 -0.210", "H 0.703 3.149 0.012", "H 0.546 -0.239 2.494", "H 0.626 -1.223 1.288", "H 0.826 1.886 1.921", "H -0.098 1.916 3.172"], "saddle 2": ["O -0.535 -0.414 -1.077", "Si 0.278 -0.687 0.327", "O 1.380 0.459 0.796", "O -0.465 -1.591 1.481", "H -1.022 0.980 1.121", "O 1.337 -1.921 -0.155", "N 2.259 -1.590 -1.201", "O -2.232 1.783 -0.818", "O 1.976 0.781 -2.685", "O -2.419 -0.092 2.784", "H -1.145 0.355 -1.115", "H 0.920 1.256 1.108", "H -1.172 -1.167 2.015", "H 3.189 -1.652 -0.772", "H 2.207 -2.377 -1.854", "H -1.817 2.607 -1.116", "H -1.798 1.584 0.075", "H 2.062 -0.048 -2.139", "H 1.046 1.027 -2.574", "H -2.129 0.201 3.662", "H -1.919 0.505 2.136"], "intermediate 2": ["O 0.483 0.150 -1.638", "Si 0.836 -0.971 -0.503", "O 1.480 -0.289 0.833", "O -0.437 -1.929 -0.154", "H -2.029 1.546 1.181", "O 1.933 -2.042 -1.134", "N 3.150 -1.422 -1.610", "O -2.188 -0.880 1.565", "O -1.767 1.538 -1.266", "O 0.346 1.979 1.668", "H -0.366 0.666 -1.528", "H 1.099 0.582 1.138", "H -1.094 -1.578 0.513", "H 3.895 -1.923 -1.116", "H 3.219 -1.725 -2.586", "H -2.128 0.125 1.431", "H -1.931 -1.020 2.490", "H -1.909 1.544 -0.260", "H -2.542 1.074 -1.620", "H 0.591 2.745 1.126", "H -0.639 1.830 1.472"], "saddle 3": ["O -1.185 -1.296 0.266", "Si 0.359 -1.646 0.506", "O 1.238 -0.487 1.247", "O 0.424 -3.020 1.408", "H -2.166 0.618 -0.425", "O 1.154 -2.104 -0.903", "N 1.343 -1.055 -1.869", "O -0.070 1.407 -1.737", "O 0.782 2.112 0.799", "O -1.887 2.107 1.592", "H -1.644 -0.323 -0.075", "H 1.065 0.484 1.090", "H 1.296 -3.370 1.642", "H 2.356 -0.901 -1.903", "H 1.101 -1.488 -2.765", "H -0.932 1.151 -1.321", "H 0.422 0.546 -1.794", "H 0.573 1.996 -0.160", "H -0.110 2.210 1.206", "H -2.057 1.493 0.820", "H -2.062 1.566 2.377"], "the products' complex": ["O -0.362 -0.561 1.585", "Si -0.031 0.897 1.066", "O -1.241 1.629 0.210", "O 0.318 2.031 2.214", "H 0.340 2.704 -2.180", "O 1.364 0.899 0.109", "N 1.301 0.006 -1.022", "O -1.380 -0.239 -1.894", "O -2.057 -2.010 0.180", "O 1.524 -2.383 1.160", "H -1.447 -1.460 0.764", "H 1.932 0.428 -1.709", "H 0.832 1.736 2.980", "H -0.403 -0.222 -1.709", "H 1.752 -0.862 -0.710", "H -1.718 -0.942 -1.294", "H 0.647 2.970 -2.823", "H 2.246 -2.193 1.777", "H -2.947 -1.864 0.532", "H -1.500 1.122 -0.591", "H 0.829 -1.686 1.355"], "saddle 4": ["O -1.245 -0.210 -1.131", "Si -0.888 -1.117 0.204", "O 0.270 -0.507 1.195", "O -2.111 -1.976 0.904", "H -2.241 0.574 1.090", "O -0.111 -2.446 -0.479", "N 1.085 -2.154 -1.214", "O 2.146 0.420 -1.557", "O -0.525 2.071 1.721", "O 0.860 2.734 -0.640", "H -1.757 0.576 -0.874", "H 0.135 0.408 1.526", "H -2.731 -1.365 1.337", "H 1.810 -2.738 -0.784", "H 0.928 -2.555 -2.144", "H 1.733 -0.473 -1.390", "H 3.021 0.368 -1.144", "H -0.684 2.454 2.598", "H -1.368 1.509 1.489", "H 1.275 1.884 -0.909", "H 0.399 2.543 0.203"]}, "run_times": ["search by a learned potential (OrbMol-v2) plus a model of solvation, 3 runs (11 to 21 atoms): 87 to 2,544 s each on 16 vCPUs (AMD EPYC, Intel Xeon).", "convergence of saddles, with the descents to their ends, by B3LYP-D4 in C-PCM water, in PySCF, 5 runs (21 atoms): 404 to 540 s each on 8 vCPUs (AMD EPYC, Intel Xeon).", "relaxation of the lowest candidates by B3LYP-D4 in C-PCM water, in PySCF, 5 runs (21 atoms): 50 to 476 s each on 8 vCPUs (AMD EPYC, Intel Xeon).", "vibrations by B3LYP-D4 in C-PCM water, in PySCF, 8 runs (21 atoms): 271 to 630 s each on 16 vCPUs (AMD EPYC, Intel Xeon).", "def2-TZVPD single points in PySCF, in four functionals in SMD water, and in ωB97M-V also in C-PCM and a vacuum, 14 runs (2 to 21 atoms): 5 to 508 s each on 4 vCPUs (AMD EPYC).", "search by a learned potential (OrbMol-v2) plus a model of solvation, 3 runs (2 to 8 atoms): 13 to 155 s each on 4 vCPUs (AMD EPYC).", "relaxation of the lowest candidates by B3LYP-D4 in C-PCM water, in PySCF, 5 runs (2 to 13 atoms): 12 to 147 s each on 4 vCPUs (AMD EPYC).", "vibrations by B3LYP-D4 in C-PCM water, in PySCF, 5 runs (2 to 13 atoms): 4 to 181 s each on 4 vCPUs (AMD EPYC)."]}